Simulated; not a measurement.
{"formula": "RbMnTc2O8", "space_group": "P-3", "property": "magnetic ground state among collinear orders", "method": {"name": "r²SCAN", "program": "dft", "known_error": "On oxides and halides that come out as metals without a U in our tests, it told rightly whether a magnet has a net moment or is an antiferromagnet in 25 of 44, and gave moments to 32 of 38 that have no magnetic order. Its competing phases and elements may have used any of our builds. Put on one zero, their energies agreed within 0.13 meV per atom in nine of ten, but about one magnetic run in fifty ended in another state."}, "notes": ["The moments are spins alone, and a site's is that within a sphere whose radius is about 0.4 of its atom's shortest bond.", "Without a U, r²SCAN can turn an insulating oxide or halide with moments into a metal.", "r²SCAN can give a metal moments that are too large, or that the real one lacks, and can choose the wrong order."], "caution": "Some of these results are doubtful; see the notes after them.", "structure": {"cell": {"a": 5.574, "c": 7.65}, "sites": [["Rb", "1a", 0, 0, 0], ["Mn", "1b", 0, 0, 0.5], ["Tc", "2d", "1/3", "2/3", 0.265], ["O", "2d", "1/3", "2/3", 0.0402], ["O", "6g", 0.0945, 0.3338, 0.3385]], "relaxed_in": "r²SCAN", "starting_structure": "a calculated one from the Alexandria database"}, "values": {"magnetic_order": "ferromagnetic", "kind_of_order_is_decided_in_this_method": true, "net_moment_μB_per_formula_unit": 4.0, "magnetisation_T": 0.23, "site_moments_μB": {"Mn": 3.88, "Tc": -0.11}, "spin_polarisation_at_fermi_level_percent": -100, "whole_band_gap_of_the_insulating_spin_eV": 1.4, "list_of_orders": [{"order": "parallel spins", "energy_meV_per_magnetic_atom": 0}, {"order": "spins opposed in none of the Mn–Mn pairs at 5.57 Å and all at 7.65 Å", "energy_meV_per_magnetic_atom": 6.4}, {"order": "spins opposed in 2/3 of the Mn–Mn pairs at 5.57 Å and all at 7.65 Å", "energy_meV_per_magnetic_atom": 52}, {"order": "spins opposed in 2/3 of the Mn–Mn pairs at 5.57 Å and none at 7.65 Å", "energy_meV_per_magnetic_atom": 57}]}, "ground_state": {"method": "r²SCAN", "program": "dft", "energy_above_hull_meV_per_atom": 108}, "notes_on_the_results": {"notes": ["By their coarse meshes of k-points, the list's energies can be several meV off.", "The polarisation is averaged over about 0.1 eV, and is negative since it favours the minority spin.", "This is the lowest state found from 15 collinear starts. The list's distances and energies, per Mn, are from rougher runs with fewer k-points, on the structure relaxed from parallel spins. The list leaves out further states, from +79 up.", "The Mn ions lie on a symmetry axis and, by a rough count from the net moment, may have their d level partly filled. Uniform strains that split it led to no clearly lower state, but no run started from a Jahn–Teller distortion that alternates from ion to ion. So r²SCAN could have missed a gap that needs such a distortion, or an order of the orbitals or charges.", "The ground state's Fermi level lies about 0.2 eV above a gap of about 0.8 eV, with 1 electron between them for every 12 atoms. It is a half-metal, with its gap in the majority spin."]}}